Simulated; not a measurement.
{"step": "Al(N(CH3)2)3* → Al(N(CH3)2)2* + N(CH3)2*", "covered_by": "Cl*, 14 in the cell, or 6.9 a nm²", "face": "Al₃Sc(111)", "about": "Part of a network of reactions for the thermal atomic layer deposition of Al3Sc on itself. The slab was cut from the crystal at rev-vdW-DF2's lattice (a = 4.094 Å), and is 7.3 Å thick, with its lowest 50% of atoms held and Al and Sc outermost. In rev-vdW-DF2 it had the lowest surface energy of 9 endings of 5 low-index faces that aren't polar, each in its smallest cell, at chemical potentials midway between those of the film's equilibria with its two neighbouring solids. In rev-vdW-DF2's tests of this slab with Cl, CO and an adatom, a finer k-mesh than the energies' moved an energy of adsorption by up to 0.03 eV (2.3%), a wider cell (where the site was the same) by 0.04 eV (2.8%), and more held layers by 0.11 eV (7.6%), where the percentages are of those energies' mean size.", "method": "Plane-wave PAW DFT in our DFT code. rev-vdW-DF2 made the structures and vibrations, from starts that learned potentials proposed, and r²SCAN+rVV10, optB88-vdW and RPBE are single points on those structures. optB88-vdW is close kin to rev-vdW-DF2, so their agreement shows little. RPBE has no dispersion, so it binds large fragments too weakly, to the slab and to each other. A star marks what is adsorbed. Energies are electronic, with no zero-point energy unless they say so. PET-MAD ran with D3 dispersion. The slab is Al84Sc28, with its lowest 56 atoms held, in a cell of 2.03 nm² by 27.5 Å, with a dipole correction. Its k-mesh is 2×2 shifted for structures and 2×2 shifted for energies, which are extrapolated from a Gaussian smearing of 0.2 eV. Each energy had a search for lower electronic states. rev-vdW-DF2's also tested for a magnet, and the other methods have spin only where it found one. In a bond or a structure the slab's atoms are marked (s) and the layer's (l), and z is from the slab's highest atom under the layer alone. Atoms count as bonded within 1.22 times the sum of their covalent radii plus 0.1 Å, and hollows of different stacking aren't told apart. Wavenumbers are with the slab held still, so by the reduced mass the stretch of a bond to one of its atoms is too low, by up to about half where that atom is much the lighter. The layer is held still too, so the stretch of a heavy atom's bond to one of its light atoms can be several times too low. The layer's copies are spectators, and whatever the equation names is added to them. Every structure has that same count, which stay whole on the slab but are arranged anew, and its energy is taken against the layer alone, as its own search arranged it, which needn't be the lowest way. What is added can squeeze the spectators into the rest of a small cell, which can cost more than on a wide face at this coverage. Only a metal atom that is added, bare or in a complex, may bond to spectators, and not if one of its ligands is their like. Any other bond to one counts as another species, and so as another step. Whether such a layer would form, or last at a process's temperature, isn't tested here. Each reactant and product is at its lowest found, in a cell of its own with the whole layer. But Al(N(CH3)2)3* was sought by landing the free molecule, so a lower form may lie behind a barrier. A path may pass through such a form, and the values still count from the given one.", "the_layer_alone_in_rev-vdW-DF2": {"copies_by_their_bonds": {"Cl to 1 Al and 1 Sc": 10, "Cl to 2 Al and 1 Sc": 4}}, "search": "The learned potential PET-MAD began 18 scans and 40 guesses with the bonds half made, tried tops in 64 further arrangements of the spectators, and refined the lowest. DFT tried 3 of its lowest paths, and a lower one may exist. Moves between sites, of the spectators too, are taken to be faster than the step.", "known_errors": ["Against 15 barriers of small molecules on Ru, Rh, Ir and NiAl, derived from measurements (three are those of functionals that match molecular beams, one of them RPBE), the mean absolute error was 0.41 eV (46% of the mean size) in rev-vdW-DF2, 0.50 (55%) in r²SCAN+rVV10, 0.35 (39%) in optB88-vdW and 0.16 (18%) in RPBE. On average rev-vdW-DF2 put the 7 from the gas 0.56 eV (77%) too low, the 5 splittings on the surface 0.29 eV (31%) too low and the 3 recombinations 0.28 eV (22%) too high. In rev-vdW-DF2, 29 differences between them of over 0.2 eV (0.87 on average) were 58% off, and 86% had the right sign. So rev-vdW-DF2 missed our pass mark (0.2 eV and 25%, with differences under 50% off and 85% right in sign). RPBE met it. Trends between faces are barely tested. No measured case had a halogen, a precursor or a large ligand, or was on Mo or a silicide.", "In all 26 whole reactions that were checked against tabulated enthalpies (of metal halides, carbonyls and RuO₄), all four methods put the way from the gaseous precursor to the film too far uphill, by a mean 1.6 to 1.9 eV a molecule (47% to 57% of the mean size). Their spread doesn't show this error, and how it's shared among the steps is unknown.", "That check is of clean faces. Among spectators only two values were checked, water's binding among O on Ru and CO's barrier to burning among O on Rh (with 0.44 of a layer, against the measured 0.5), and the mean absolute error was 0.18 eV (20% of the mean size) in rev-vdW-DF2, 0.33 (37%) in r²SCAN+rVV10, 0.18 (21%) in optB88-vdW and 0.27 (30%) in RPBE. These are too few for a pass.", "A lower arrangement may exist. A fragment that is no step's reactant has seldom had such a start.", "Of 161 random states and tops on covered faces, a search twice as long from another seed found one lower by over 0.1 eV for 29 (18%), by 1.12 eV at most, and only a higher one for 25. It found one for 1 of the 2 that had none.", "In 14 random cases with no spin in the narrower cells, VASP's r²SCAN+rVV10 gave the saddles' heights over their two ends within 0.008 eV of this program's on average (1.0% of their mean size), and 0.04 eV at worst."], "outcome": "The top is a saddle that was converged on DFT's forces, with a negative curvature along its mode. DFT relaxations from its two sides gave the structures before and after it. Those could stop at 0.05 eV/Å, so either may be a shelf and no true minimum.", "top_above_the_reactants_eV": {"covered": {"rev-vdW-DF2": 0.53, "r²SCAN+rVV10": 0.54, "optB88-vdW": 0.58, "RPBE": 0.62, "range": "0.09 eV, 16% of their mean size (0.05 eV without RPBE)"}, "clean": {"rev-vdW-DF2": 0.49, "r²SCAN+rVV10": 0.51, "optB88-vdW": 0.54, "RPBE": 0.57}}, "top_above_the_free_molecule_eV": {"covered": {"rev-vdW-DF2": -0.63, "r²SCAN+rVV10": -0.87, "optB88-vdW": -0.78, "RPBE": 2.12, "range": "2.99 eV, 272% of their mean size (0.24 eV without RPBE)", "signs": "differ, but only by RPBE's"}, "clean": {"rev-vdW-DF2": -1.54, "r²SCAN+rVV10": -1.62, "optB88-vdW": -1.59, "RPBE": 0.25}}, "rise_of_the_top_from_the_clean_face_eV": {"rev-vdW-DF2": 0.91, "r²SCAN+rVV10": 0.75, "optB88-vdW": 0.82, "RPBE": 1.88, "range": "1.13 eV, 104% of their mean size (0.16 eV without RPBE)", "signs": "agree"}, "entrance": "PET-MAD pressed the molecule through the layer onto the slab and lifted it off in several ways, and DFT relaxed only the highest point of the lowest one or two, with the height of its centre held and springs that keep its bonds from stretching far, which can raise it. A point whose layer then moved by over 0.8 Å is passed over, so the easiest way in may be lower. It lay 3.0 Å from the slab, and at -0.40 eV against the free molecule in rev-vdW-DF2. So no clear barrier over the gas was seen, but the potential may hide one further in. The layer moved by up to 0.4 Å in that relaxation, so a point further in may lie higher.", "rates": {"about": "By transition-state theory, at kT/h over the highest in free energy of the top and the two sides, with no tunnelling, diffusion or count of equivalent paths. Where two fragments meet, a constant is per site, and is to be multiplied by both coverages. The adsorbate's atoms vibrate harmonically on a rigid slab, with imaginary modes and those under 50 cm⁻¹ raised to that, which understates the entropy of what is loosely bound. They leave out the layer's own vibrations and the entropy of its arrangements. The products apart have no energy here, so no rise to them is counted.", "°C": [200, 300, 400], "forward": {"rev-vdW-DF2_zero_point_change_to_the_top_eV": -0.02, "rev-vdW-DF2_prefactor_over_the_top_at_300_°C_per_s": "2.6e+12", "log10_rate_constant_per_s": {"rev-vdW-DF2": [7.0, 8.0, 8.6], "r²SCAN+rVV10": [6.8, 7.8, 8.5], "optB88-vdW": [6.4, 7.5, 8.2], "RPBE": [6.0, 7.1, 7.9], "range": [1.0, 0.9, 0.7], "range_without_RPBE": [0.6, 0.5, 0.4]}}, "from_the_gas": {"about": "Of an ideal gas that is trapped at every collision, and then either leaves or takes this step, on 15 sites a nm². It assumes a free way to where the path begins, which may be a ready hole in the layer, so the real chance may be orders of magnitude lower.", "collisions_per_site_and_s_at_10_Pa": [6400.0, 5800.0, 5400.0], "log10_chance_per_collision_if_the_way_in_is_free": {"rev-vdW-DF2": [-0.8, -1.8, -2.4], "r²SCAN+rVV10": [0.0, -0.2, -0.7], "optB88-vdW": [-0.1, -0.6, -1.3], "RPBE": [-30.1, -26.0, -23.0], "range": [30.1, 25.8, 22.3], "range_without_RPBE": [0.8, 1.6, 1.7]}}}, "in_rev-vdW-DF2": {"apart": {"Al(N(CH3)2)3*": "Al to 2 Al and 1 Sc; N to 1 Sc; N to 1 Al"}, "along_the_path": {"before": {"eV_against_the_top_on_the_structures_mesh": -0.59, "parting_Al1–N24_Å": 1.95, "bonded": "Al to 2 Al and 1 Sc; N to 1 Sc; N to 1 Al"}, "top": {"eV_against_the_top_on_the_structures_mesh": 0.0, "parting_Al1–N24_Å": 2.69, "bonded": "Al to 2 Al and 1 Sc; N to 1 Sc; N to 1 Al and 1 Sc"}, "after": {"eV_against_the_top_on_the_structures_mesh": -0.23, "parting_Al1–N24_Å": 3.82, "bonded": "Al to 1 Al and 1 Sc; N to 1 Sc; N to 1 Al and 1 Sc"}}, "at_the_top": {"bonds_to_the_slab_Å": {"Al1–Al(s)": [2.67, 2.82], "Al1–Sc(s)": [2.9], "N6–Sc(s)": [2.41], "N24–Al(s)": [1.98], "N24–Sc(s)": [2.74]}, "own_bonds_Å": {"Al1–N6": 1.88, "C2–N6": 1.48, "N6–C7": 1.47, "Al1–N15": 1.79, "C11–N15": 1.45, "N15–C16": 1.45, "C20–N24": 1.48, "N24–C25": 1.48}, "bader_charge_e": -0.87, "bader_charges_e": {"Al1": 1.48, "C2": 0.29, "N6": -1.4, "C7": 0.31, "C11": 0.35, "N15": -1.41, "C16": 0.35, "C20": 0.28, "N24": -1.41, "C25": 0.3}, "work_function_eV": {"the_layer_alone": 4.98, "with_it": 4.51}, "wavenumbers_cm-1": "167i 60 70 86 93 104 113 126 151 169 184 195 203 213 220 232 249 257 268 288 305 309 314 338 360 378 421 476 552 644 881 899 975 1007 1018 1049 1064 1074 1077 1083 1089 1107 1121 1123 1158 1186 1204 1255 1381 1385 1392 1400 1405 1408 1411 1412 1418 1421 1427 1432 1438 1442 1448 1453 1459 1468 2847 2851 2874 2885 2886 2898 2910 2922 2932 2935 2974 2974 2975 2996 3000 3003 3006 3014", "to_the_nearest_spectators_Å": ["H22–Cl(l) 2.48", "H5–Cl(l) 2.54", "H21–Cl(l) 2.65"], "structure_Å": "Al1 0.00 0.00 2.19; C2 -2.60 0.06 3.09; H3 -2.62 -0.97 2.70; H4 -2.32 0.01 4.16; H5 -3.61 0.49 3.03; N6 -1.65 0.90 2.33; C7 -1.76 2.26 2.89; H8 -2.77 2.66 2.73; H9 -1.05 2.95 2.41; H10 -1.56 2.27 3.98; C11 0.27 -0.23 5.02; H12 1.23 0.01 5.53; H13 -0.28 -0.93 5.68; H14 -0.31 0.70 4.96; N15 0.50 -0.81 3.71; C16 1.32 -2.00 3.78; H17 0.84 -2.77 4.42; H18 2.32 -1.79 4.20; H19 1.45 -2.44 2.79; C20 2.82 1.00 2.66; H21 2.92 0.01 2.21; H22 3.82 1.43 2.76; H23 2.42 0.86 3.68; N24 1.91 1.87 1.88; C25 1.64 3.08 2.68; H26 2.56 3.64 2.88; H27 0.94 3.75 2.15; H28 1.19 2.81 3.65; Sc(s) -1.68 0.68 -0.07; Al(s) 0.48 -1.24 -0.13; Al(s) 1.06 1.59 0.11; Sc(s) 3.67 2.50 -0.13; Cl(l) 5.27 3.18 1.75; Cl(l) -5.50 -0.68 1.79; Cl(l) 4.21 -2.24 1.67"}}, "notes": ["In RPBE the reactant lies above the free molecule at this structure, so barriers and rates from that state mean little there."], "run_times": ["a search for a fragment's layers with the learned potential PET-MAD (147 atoms): 6,198 s on 16 vCPUs (Intel Xeon).", "anneals by molecular dynamics, and relaxations with a learned potential, and not DFT (126 atoms): 127 s on one shared H100.", "relaxations with a learned potential, and not DFT (126 atoms): 2 s on one shared H100.", "rev-vdW-DF2 relaxation of a slab in our DFT code, 4 runs (126 atoms): 102 to 357 s each on 16 vCPUs (AMD EPYC, Intel Xeon).", "rev-vdW-DF2 single point on a slab in our DFT code, with a search for lower electronic states, 4 runs (126 to 154 atoms): 47 to 183 s each on 16 vCPUs (AMD EPYC, Intel Xeon).", "a search for a fragment's poses with the learned potential PET-MAD (140 atoms): 1,860 s on 16 vCPUs (Intel Xeon).", "a search for a step's saddles with the learned potential PET-MAD, 2 runs (140 to 154 atoms): 808 to 1,652 s each on 16 vCPUs (AMD EPYC).", "a search for a fragment's poses among spectators with the learned potential PET-MAD (154 atoms): 1,308 s on 16 vCPUs (Intel Xeon).", "rev-vdW-DF2 search for a saddle and its ends in our DFT code, with the learned potential PET-MAD choosing the steps (154 atoms): 1,172 s on 16 vCPUs (AMD EPYC).", "r²SCAN+rVV10 single point on a slab in our DFT code, with a search for lower electronic states, 2 runs (126 to 154 atoms): 110 to 138 s each on 16 vCPUs (AMD EPYC).", "optB88-vdW single point on a slab in our DFT code, with a search for lower electronic states, 2 runs (126 to 154 atoms): 91 to 177 s each on 16 vCPUs (Intel Xeon).", "RPBE single point on a slab in our DFT code, with a search for lower electronic states, 2 runs (126 to 154 atoms): 37 to 133 s each on 16 vCPUs (Intel Xeon).", "rev-vdW-DF2 force constants of an adsorbate by finite differences in our DFT code, 5 runs (154 atoms): 1,353 to 2,503 s each on 16 vCPUs (Intel Xeon)."]}